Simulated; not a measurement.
{"formula": "Cs2Sr2IrO6", "space_group": "C2/m", "property": "effective masses", "method": {"name": "r²SCAN without spin–orbit coupling or phonons, as the bare bands' conductivity masses, averaged over each edge's carriers at 300 K", "program": "The DFT code and BoltzTraP2 26.3.1"}, "notes": ["A carrier's mass is the harmonic mean over directions.", "The distance to the next band is the least at one k-point, among the states within 0.1 eV of the edge.", "Spin–orbit coupling on its heavy atoms can change the masses markedly.", "The moments are held in their order, which a real crystal may have lost at 300 K. Another order, even of nearly the same energy, can halve or double a heavy mass.", "Values are capped at 50 mₑ. A heavier mass is only rough, and the interpolation's noise can make it far too light.", "The remaining notes are on the crystal's structure and ground state.", "With spin–orbit coupling a gap in r²SCAN is usually too narrow, so it needn't be nearer the real one than the gap without.", "The magnetic orders were compared without spin–orbit coupling, which is strong on Ir, and can change which is lowest.", "r²SCAN can choose the wrong magnetic order, or give one to a crystal that really has none."], "caution": "Some of these results are doubtful; see the notes after them.", "values": {"electron_mass_mₑ": 7.2, "electron_masses_by_direction_mₑ": {"along a": 2.6, "normal to the ab plane": "over 50", "along b": "over 50"}, "electron_density_of_states_mass_mₑ": 9.7, "effective_density_of_conduction_states_at_300_K_per_cm3": 7.6e+20, "distance_to_the_next_conduction_band_of_its_spin_eV": 0.0, "hole_mass_mₑ": 6.9, "hole_masses_by_direction_mₑ": {"at 2° from a": 2.6, "at 2° from the normal to the ab plane": 26, "along b": "over 50"}, "hole_density_of_states_mass_mₑ": 13, "effective_density_of_valence_states_at_300_K_per_cm3": 1.2e+21, "distance_to_the_next_valence_band_of_its_spin_eV": 0.01}, "structure": {"cell": {"a": 6.168, "b": 10.386, "c": 7.073, "beta": 105.43}, "sites": [["Cs", "4g", 0, 0.1681, 0], ["Sr", "4h", 0, 0.3368, 0.5], ["Ir", "2c", 0, 0, 0.5], ["O", "4i", 0.2112, 0, 0.3345], ["O", "8j", 0.1833, 0.1357, 0.6582]], "relaxed_in": "r²SCAN", "starting_structure": "a calculated one from the Alexandria database"}, "ground_state": {"method": "r²SCAN", "program": "dft", "energy_above_hull_meV_per_atom": 64, "magnetic_order": "antiferromagnetic"}, "notes_on_the_results": {"notes": ["Electrons: 2.64 mₑ along a, 50.0 normal to the ab plane and 66 along b, with a harmonic mean of 7.25. Their density-of-states mass, with all bands and valleys, is 9.70 mₑ. At the edge's own wavevector, the next band of its spin lies 0.09 eV higher. Among the states within 0.1 eV of the edge, that vertical distance falls to zero.", "Holes: 2.57 mₑ at 2° from a, 25.6 at 2° from the normal to the ab plane and 130 along b, with a harmonic mean of 6.89. Their density-of-states mass, with all bands and valleys, is 13.2 mₑ. At the edge's own wavevector, the next band of its spin lies 0.20 eV lower. Among the states within 0.1 eV of the edge, that vertical distance falls to about 0.01 eV.", "The gap of these bands, 1.14 eV, is well under HSE06's, 2.33, so their edges may be other states than the real ones, or have other shapes.", "The magnetic cell is twice as large as the crystal's primitive cell. That folds the bands, so the next band can be the same one, brought from another wavevector.", "The remaining notes are on the crystal's structure and ground state.", "Without a U, the gap in r²SCAN of a compound with moments on an open d shell can be several times too narrow."], "on_the_method": {"known_error": "We have no test on magnets or on bands as narrow as its electrons' and holes', whose masses depend strongly on the functional, and whose real carriers often hop as small polarons."}}, "run_times": {"this_property": ["r²SCAN single point with band energies, 6 runs (22 atoms, 96 k-points, spin-polarised): from 28 s (bands at 1 k-point) to 1.9 min (bands at 320 k-points) on 16 vCPUs (Intel Xeon), summing to 7.6 min.", "BoltzTraP2, band interpolation and Boltzmann transport (22 atoms, 12 bands, 393 irreducible k-points): 7 s on 4 vCPUs (AMD EPYC).", "Together these used 2.0 vCPU-hours."]}}